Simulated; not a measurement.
{"formula": "Rh3Sn2S2", "space_group": "R-3m", "property": "plasma frequency and Fermi velocity", "method": {"name": "r²SCAN", "program": "The DFT code and BoltzTraP2 26.3.1", "known_error": "In our tests on 28 metals, its plasma frequencies missed the measured ones by 13% in the median and were mostly too high, most of all in the magnets Fe and FeSn, at 1.7 and 2.6 times the measured."}, "notes": ["BoltzTraP2 interpolated the bands from 489 irreducible k-points. The sums over the Fermi surface are at 300 K, without spin–orbit coupling. The plasma frequency is Drude's, unscreened. All electrons are taken to have one mean free path λ, which isn't calculated. Correlations that make electrons heavier are left out.", "These are the figures of the magnetic order that is given, and can change much with that order."], "caution": "The crystal's structure or ground state is in some doubt; see the notes after the results.", "values": {"plasma_frequency_eV": 2.22, "rms_fermi_velocity_1e5_m_per_s": 2.55, "resistivity_times_mean_free_path_1e-16_ohm_m2": 26.4, "lowest_plasma_frequency_eV": 2.09, "highest_plasma_frequency_eV": 2.48, "resistivity_times_mean_free_path_along_best_axis_1e-16_ohm_m2": 21.0, "resistivity_times_mean_free_path_along_worst_axis_1e-16_ohm_m2": 30.3, "spin_polarisation_of_current_percent": 21}, "structure": {"cell": {"a": 5.692, "c": 13.305}, "sites": [["Rh", "9d", 0.5, 0, 0.5], ["Sn", "3a", 0, 0, 0], ["Sn", "3b", 0, 0, 0.5], ["S", "6c", 0, 0, 0.2877]], "relaxed_in": "r²SCAN", "starting_structure": "a calculated one from the Materials Project"}, "ground_state": {"method": "r²SCAN", "program": "dft", "energy_above_hull_meV_per_atom": 15, "magnetic_order": "ferromagnetic", "kind_of_order_is_decided_in_this_method": false}, "notes_on_the_results": {"notes": ["The plasma frequency is 2.09 eV in the ab plane and 2.48 along c, with a root mean square of 2.22.", "The resistivity times λ is 30.3 × 10⁻¹⁶ Ω m² in the ab plane and 21.0 along c, with a harmonic mean of 26.4.", "The mean plasma frequency is 1.73 eV for the majority spin and 1.40 eV for the minority spin, which add in squares. In these sums the two spins have 0.27 and 0.25 states per eV and atom, with root-mean-square velocities of 2.75 and 2.32 × 10⁵ m/s. With one relaxation time, the current's spin polarisation is 21%, in favour of the majority spin.", "The remaining notes are on the crystal's structure and ground state.", "The magnetic order is undecided, since the lowest states are too close to rank with confidence. DFT often gives a metal weak moments that the real one lacks, so this one's may not be real."]}, "run_times": {"this_property": ["r²SCAN single point with band energies, 5 runs (7 atoms, 9×9×9 k-mesh, spin-polarised): from 16 s (bands at 77 k-points) to 34 s (bands at 489 k-points) on 16 vCPUs (AMD EPYC), summing to 2.1 min.", "BoltzTraP2, band interpolation and Boltzmann transport, 3 runs (7 atoms, 10 bands): from 3 s (77 irreducible k-points) to 5 s (489 irreducible k-points) on 4 vCPUs (AMD EPYC), summing to 12 s.", "Together these used 34 vCPU-minutes."]}}